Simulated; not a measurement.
{"material": "P6₃/mmc Hf(0001) on P4/mmm MnPt(101)", "family": "joints between two conductors", "design": {"substrate": "MnPt", "film": "Hf", "fit": 1}, "method": "One abrupt interface between two stoichiometric slabs in vacuum, at 0 K, with the film strained to the substrate. Indices are on the axes of each space group's standard setting. Each crystal was relaxed beforehand in r²SCAN+rVV10 in VASP. The learned potential PET-MAD ranked its faces and endings, and with D3 chose the arrangement, and but for magnetic metals and some other magnets set the film's thinning and inner displacements and each slab's far face, which DFT holds as they are. r²SCAN+rVV10 in our DFT code (PAW, 480 eV, dipole correction) relaxed up to 6 Å on each side of the interface, and the same atoms of each slab alone, for up to three pairs of endings. The values are those of the pair with the highest work of separation less the cost of its two cuts, which is the potential's less what the bare slabs gain in DFT.", "check_against_measurements": {"summary": "The works were compared with published values for 30 pairs. The 6 pairs of solid elements, whose values rest on estimated surface energies, were 0.27 J/m² off (root mean square), but the 24 of a metal on a carbide, nitride or boride, mostly measured as liquid drops and then raised by 28% (the median by which the solid metals' calculated surface energies exceed their liquids' measured surface tensions), were 1.3 J/m² too high on average, and their differences hardly beat predicting none (1.15 against 1.26 J/m²). The work functions of 41 faces, nearly all of elements, were 0.31 eV off, and 0.11 eV too low on average. Works between other compounds, and the distance, are unchecked. About a fifth of the library was added after this comparison: most of its magnets, ordered alloys and semimetals, every crystal of over 24 atoms, and those with Pr, Nd or a noble gas.", "properties": {"work of separation": {"bar": "missed, with an error in a change of 1.18 J/m², against a bar of 0.45 and 1.44 for predicting no change", "least_change_taken_as_resolved": "1.45 J/m²"}, "contact potential": {"bar": "missed, with an error in a change of 0.41 eV, against a bar of 0.30 and 0.82 for predicting no change", "least_change_taken_as_resolved": "0.45 eV"}}}, "warnings": ["r²SCAN often makes a magnetic metal's moments too large, as it may MnPt's.", "Nothing tests how far the two crystals would react in time, or whether this interface could be grown. Other faces, endings or oxygen contents can give very different values."], "substrate": {"formula": "MnPt", "space_group": "P4/mmm", "lattice_lengths_A": [2.826, 2.826, 3.649], "face": "(101)", "cells_in_the_ending": 1, "outer_planes_before_relaxing": "Mn₂Pt₂, Mn₂Pt₂ at 2.2 Å", "on_the_relaxed_bare_face": "each element's outermost atom lies at a depth of 0.0 Å for Mn and 0.1 Å for Pt", "bare_work_function_eV": 5.01}, "film": {"formula": "Hf", "space_group": "P6_3/mmc", "lattice_lengths_A": [3.183, 3.183, 5.022], "face": "(0001)", "cells_in_the_ending": 1, "outer_planes_before_relaxing": "Hf, Hf at 2.5 Å", "note": "The lattice lengths are the unstrained crystal's, and the bare levels the strained film's.", "bare_work_function_eV": 4.63}, "fit": "3 cells of Hf(0001) on 1 of MnPt(101), with [01-10] along [1-1-1], in 26.1 Å² and 39 atoms; the film is strained by +2.5% and −3.3% in the plane and −0.2% along its normal", "values": {"work_of_separation_J_per_m2": 4.18, "shortest_distance_across_A": 2.6, "contact_potential_eV": -0.38}, "standard_errors": {}, "definitions": {"work_of_separation_J_per_m2": "The energy to part the interface into two relaxed slabs, with the film still strained.", "shortest_distance_across_A": "The shortest distance between an atom of the substrate and one of the film.", "contact_potential_eV": "The film's work function less the substrate's, on the bare faces that join."}, "search": ["the learned potential PET-MAD, with D3's dispersion, relaxed 32 placings, and has a work of separation of 4.75 J/m² for this one", "MnPt ends, before relaxing and in one cell of its face, in Mn₂Pt₂, Mn₂Pt₂ at 2.2 Å", "Hf ends, before relaxing and in one cell of its face, in Hf, Hf at 2.5 Å", "MnPt's (101) is (111) on the fcc-like axes that are often used for it", "the potential has no spin, and was given V in place of Mn", "in the search, magnetic MnPt kept its bulk's structure throughout"], "other_endings": [], "bonding": "shortest distance across 2.60 Å (Hf–Pt, the film's atom first); contacts within 1.17 times their covalent radii and 0.7 Å of both atoms' shortest: Hf–Pt 11.5 per nm² at 2.60–3.26 Å, Hf–Mn 23.0 per nm² at 2.86–3.23 Å", "magnetism": ["bulk MnPt is antiferromagnetic, with 4.0 µB on Mn, which came lowest from 6 collinear starts in VASP's r²SCAN before it was relaxed, by 72 meV for each magnetic atom; longer and non-collinear orders weren't tried, and the real crystal's may differ", "in our DFT code's spheres, which differ from VASP's, its magnetic atoms nearest the interface have 3.9 µB on Mn, against 4.2 µB on Mn at the bare face; inside the slab they have 4.0 µB on Mn", "MnPt's cells are counted as magnetic ones, and its slab's moments needn't cancel", "with spins started as in the bulk, the joined cell has 1.5 µB, and its parts 0.0"], "moments_of_the_structures_atoms_bohr_magnetons": [4.18, 0.0, -4.18, 0.0, 4.05, 0.0, -4.05, 0.0, 4.03, -0.0, -4.03, 0.0, 4.01, 0.0, -4.01, -0.0, 3.99, -0.01, -3.99, -0.0, 3.86, -0.01, -3.9, -0.02, 0.3, -0.03, -0.01, 0.0, -0.03, 0.3, -0.03, -0.01, -0.0, -0.04, 0.3, -0.03, -0.02, -0.01, -0.09], "structure": {"cell_A": [[5.411, 0.0, 0.0], [2.46, 4.82, 0.0], [0.0, 0.0, 38.4]], "symbols": "Mn Pt Mn Pt Mn Pt Mn Pt Mn Pt Mn Pt Mn Pt Mn Pt Mn Pt Mn Pt Mn Pt Mn Pt Hf Hf Hf Hf Hf Hf Hf Hf Hf Hf Hf Hf Hf Hf Hf", "substrate_atoms": 24, "positions_from_the_learned_potential_A": [[4.43, 2.71, 7.39], [3.2, 0.3, 7.39], [0.49, 0.3, 7.39], [1.72, 2.71, 7.39], [1.97, 1.21, 9.63], [3.2, 3.62, 9.63], [5.91, 3.62, 9.63], [4.68, 1.21, 9.63], [7.38, 4.52, 11.86], [6.15, 2.11, 11.86], [3.45, 2.11, 11.86], [4.68, 4.52, 11.86], [4.92, 3.01, 14.09], [3.69, 0.6, 14.09], [0.98, 0.6, 14.09], [2.22, 3.01, 14.09], [2.46, 1.51, 16.33], [3.69, 3.92, 16.33], [6.4, 3.92, 16.33], [5.17, 1.51, 16.33], [0.0, 0.0, 18.56], [6.64, 2.41, 18.56], [3.94, 2.41, 18.56], [2.71, 0.0, 18.56], [5.9, 2.14, 31.01], [1.44, 0.59, 28.59], [5.93, 2.1, 26.03], [1.44, 0.58, 23.51], [5.86, 2.06, 21.0], [3.28, 0.53, 31.01], [6.69, 3.8, 28.59], [3.31, 0.49, 26.03], [6.7, 3.79, 23.51], [3.37, 0.53, 21.0], [3.12, 3.74, 31.01], [4.07, 2.2, 28.59], [3.14, 3.71, 26.03], [4.07, 2.19, 23.55], [3.15, 3.67, 21.01]], "relaxed_positions_A": [[4.43, 2.71, 7.39], [3.2, 0.3, 7.39], [0.49, 0.3, 7.39], [1.72, 2.71, 7.39], [1.97, 1.21, 9.63], [3.2, 3.62, 9.63], [5.91, 3.62, 9.63], [4.68, 1.21, 9.63], [7.38, 4.52, 11.86], [6.15, 2.11, 11.86], [3.45, 2.11, 11.86], [4.68, 4.52, 11.86], [4.91, 3.02, 14.09], [3.69, 0.6, 14.1], [0.99, 0.59, 14.09], [2.2, 3.0, 14.1], [2.47, 1.47, 16.34], [3.65, 3.89, 16.31], [6.37, 3.94, 16.35], [5.19, 1.52, 16.31], [-0.01, 0.12, 18.56], [6.79, 2.48, 18.59], [4.01, 2.38, 18.56], [2.63, -0.06, 18.63], [5.94, 2.18, 31.03], [1.48, 0.63, 28.61], [5.97, 2.14, 26.05], [1.48, 0.61, 23.51], [5.96, 2.12, 21.03], [3.31, 0.57, 31.03], [6.72, 3.84, 28.61], [3.34, 0.53, 26.05], [6.75, 3.82, 23.51], [3.39, 0.54, 21.04], [3.15, 3.78, 31.03], [4.1, 2.23, 28.61], [3.18, 3.75, 26.05], [4.12, 2.22, 23.56], [3.18, 3.74, 21.06]], "largest_force_eV_per_A": 0.06}, "run_times": ["structure search with the learned potential PET-MAD and D3 (39 atoms): 72 s on 16 vCPUs (AMD EPYC).", "r²SCAN+rVV10 relaxation of a slab in our DFT code, 3 runs (15 to 39 atoms): 62 to 480 s each on 16 vCPUs (AMD EPYC, Intel Xeon).", "r²SCAN+rVV10 single point of a slab in our DFT code, 3 runs (15 to 39 atoms): 56 to 578 s each on 16 vCPUs (Intel Xeon)."]}